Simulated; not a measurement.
{"layers_of": "B", "formula": "B", "series": "Only the coverage changes.", "face": "Ir(211)", "about": "Part of a network of reactions for the thermal atomic layer deposition of Ir on itself. The slab was cut from the crystal at rev-vdW-DF2's lattice (a = 3.859 Å), and is 8.5 Å thick, with its lowest 50% of atoms held. It has (111) terraces three atoms wide, between (100) steps. In rev-vdW-DF2's tests of this slab with Cl, CO and an adatom, a finer k-mesh than the energies' moved an energy of adsorption by up to 0.008 eV (0.4%), a wider cell (where the site was the same) by 0.009 eV (0.5%), and more held layers by 0.02 eV (1.2%), where the percentages are of those energies' mean size.", "method": "Plane-wave PAW DFT in our DFT code. rev-vdW-DF2 made the structures and vibrations, from starts that learned potentials proposed, and r²SCAN+rVV10, optB88-vdW and RPBE are single points on those structures. optB88-vdW is close kin to rev-vdW-DF2, so their agreement shows little. RPBE has no dispersion, so it binds large fragments too weakly, to the slab and to each other. A star marks what is adsorbed. Energies are electronic, with no zero-point energy unless they say so. PET-MAD ran with D3 dispersion. The slab is Ir72, with its lowest 36 atoms held, in a cell of 1.09 nm² by 25 Å, with a dipole correction. Its k-mesh is 2×2 shifted for structures and 3×3 shifted for energies, which are extrapolated from a Gaussian smearing of 0.2 eV. Each energy had a search for lower electronic states. rev-vdW-DF2's also tested for a magnet, and the other methods have spin only where it found one. Each layer is the lowest that was found with every copy whole and touching the slab, and with no atom of the slab over about 1.8 Å from its site. It has to repeat with the cell, so an order that doesn't fit is missed. Copies may not come within bonding distance, of about 1.25 single bonds, except by metal, Si or B atoms, or as bare P. Nothing here tests a layer against breaking up, or against a compound of the film.", "known_errors": ["Against 9 binding energies of H, O and small molecules on Ru, Rh and Ir, derived from measurements, the mean absolute error was 0.33 eV (29% of the mean size) in rev-vdW-DF2, 0.49 (43%) in r²SCAN+rVV10, 0.33 (29%) in optB88-vdW and 0.29 (25%) in RPBE. In rev-vdW-DF2, all of them were too strong. RPBE's error is mostly that of NH₃ and two alkanes, which it binds too weakly or not at all. In rev-vdW-DF2, 7 differences between them of over 0.2 eV (0.61 on average) were 25% off, and 100% had the right sign. So rev-vdW-DF2 missed our pass mark (0.2 eV and 25%, with differences under 50% off and 85% right in sign). Trends between faces are barely tested. No measured case had a halogen, a precursor or a large ligand, or was on Mo or a compound.", "Against the 7 densest layers seen in vacuum on Ru and Rh, the mean absolute error was 0.10 of a layer (17% of the mean size) in rev-vdW-DF2, 0.14 (23%) in r²SCAN+rVV10, 0.10 (17%) in optB88-vdW and 0.08 (14%) in RPBE. Ours end where one more molecule binds by under 30 kT, partly at assumed temperatures, and Cl's and Br's were 56% and 31% too dense in rev-vdW-DF2, though slow sticking may limit the measured ones. Against 2 measured falls of binding with coverage on Ru, the mean absolute error was 0.18 eV (41% of the mean size) in rev-vdW-DF2, 0.15 (34%) in r²SCAN+rVV10, 0.18 (40%) in optB88-vdW and 0.07 (16%) in RPBE. So rev-vdW-DF2 met our pass mark (20% in the layers, and 0.2 eV and 50% in the falls). No measured case was of a large ligand, or on Mo or a compound.", "For 42 random fragments and faces, a search twice as long from another seed differed by 0.010 eV a copy on average over 216 counts (4% of their mean change with coverage), and 0.24 at worst, where no atom of the slab had moved by over 0.8 Å. Where one had, it was 0.037 eV a copy on average over 69 counts (11% of their mean change with coverage), and 0.23 at worst.", "In 54 random cases with no spin in the narrower cells, VASP's r²SCAN+rVV10 gave the changes in a copy's mean energy with coverage within 0.011 eV of this program's on average (2.4% of their mean size), and 0.05 eV at worst."], "search": "At each count the learned potential PET-MAD began 64 to 112 relaxations, of ordered and random arrangements and of changes to the lowest. Another learned potential also ranked the lowest, with short anneals. DFT relaxed up to 4 of each count, and a lower one may exist.", "reaction": "BH3(g) → B* + 1.5 H2(g)", "how_to_read": "A further copy's energy is the mean for those added since the row before. Structures have z from the clean slab's highest atom. Only the last listed copy vibrates, with everything else still, and it needn't be a typical one.", "clean_face_in_rev-vdW-DF2": {"sides_Å": [[10.57, 0.0], [-2.11, 10.35]], "repeats_of_its_smallest_cell": 6, "work_function_eV": 5.53, "highest_atoms_Å": "Ir 5.99 0.87 -2.24; Ir 5.99 9.50 -2.24; Ir 3.88 2.59 -2.25; Ir 8.11 7.77 -2.24; Ir -0.35 6.05 -2.25; Ir 1.77 4.32 -2.24; Ir 0.00 8.63 -1.35; Ir 2.11 6.90 -1.35; Ir 0.00 0.00 -1.35; Ir 4.23 5.18 -1.35; Ir 6.34 3.45 -1.35; Ir 8.45 1.72 -1.35; Ir 2.45 9.48 -0.72; Ir 4.57 7.75 -0.72; Ir 2.45 0.85 -0.72; Ir 6.68 6.03 -0.72; Ir 8.79 4.30 -0.72; Ir 0.34 2.57 -0.72; Ir 4.87 1.65 0.00; Ir 6.98 -0.08 0.00; Ir 2.76 3.38 0.00; Ir 6.98 8.55 0.00; Ir -1.47 6.83 0.00; Ir 0.64 5.10 0.00"}, "layers": [{"copies": 1, "per_nm²": 0.9, "each_further_copy_eV": {"rev-vdW-DF2": -2.22, "r²SCAN+rVV10": -2.48, "optB88-vdW": -1.98, "RPBE": -1.94, "range": "0.54 eV, 25% of their mean size (0.50 eV without RPBE)", "signs": "agree"}, "in_rev-vdW-DF2": {"copies_by_their_bonds": {"B to 4 Ir": 1}, "bonds_to_the_slab_Å": {"B–Ir": "2.09 to 2.10"}, "mean_bader_charge_e": 0.25, "work_function_eV": 5.57, "largest_move_of_a_slab_atom_Å": 0.07, "the_last_copy's_wavenumbers_cm-1": "406 527 551", "structure_Å": "B 6.91 2.00 0.03"}}, {"copies": 4, "per_nm²": 3.7, "each_further_copy_eV": {"rev-vdW-DF2": -1.96, "r²SCAN+rVV10": -2.17, "optB88-vdW": -1.71, "RPBE": -1.66, "range": "0.51 eV, 27% of their mean size (0.46 eV without RPBE)", "signs": "agree"}, "mean_of_all_copies_eV": {"rev-vdW-DF2": -2.02, "r²SCAN+rVV10": -2.25, "optB88-vdW": -1.78, "RPBE": -1.73}, "in_rev-vdW-DF2": {"copies_by_their_bonds": {"B to 4 Ir": 4}, "bonds_to_the_slab_Å": {"B–Ir": "2.06 to 2.13"}, "to_the_nearest_other_copy_Å": "2.89", "mean_bader_charge_e": 0.28, "work_function_eV": 5.62, "largest_move_of_a_slab_atom_Å": 0.13, "the_last_copy's_wavenumbers_cm-1": "406 532 573", "structure_Å": "B 6.88 2.09 0.05; B 0.54 7.27 0.06; B 2.78 5.44 0.05; B 9.12 0.26 0.06"}}, {"copies": 6, "per_nm²": 5.5, "each_further_copy_eV": {"rev-vdW-DF2": -1.19, "r²SCAN+rVV10": -1.29, "optB88-vdW": -0.94, "RPBE": -0.87, "range": "0.42 eV, 39% of their mean size (0.35 eV without RPBE)", "signs": "agree"}, "mean_of_all_copies_eV": {"rev-vdW-DF2": -1.74, "r²SCAN+rVV10": -1.93, "optB88-vdW": -1.5, "RPBE": -1.44}, "in_rev-vdW-DF2": {"copies_by_their_bonds": {"B to 4 Ir": 6}, "bonds_to_the_slab_Å": {"B–Ir": "2.07 to 2.10"}, "to_the_nearest_other_copy_Å": "2.73", "mean_bader_charge_e": 0.32, "work_function_eV": 5.58, "largest_move_of_a_slab_atom_Å": 0.14, "the_last_copy's_wavenumbers_cm-1": "398 547 571", "structure_Å": "B 0.61 7.23 0.07; B 6.96 2.05 0.07; B 4.84 3.78 0.07; B -1.50 8.95 0.07; B 9.07 0.32 0.07; B 2.73 5.50 0.07"}}, {"copies": 8, "per_nm²": 7.3, "each_further_copy_eV": {"rev-vdW-DF2": -1.18, "r²SCAN+rVV10": -1.17, "optB88-vdW": -1.15, "RPBE": -0.98, "range": "0.20 eV, 18% of their mean size (0.03 eV without RPBE)", "signs": "agree"}, "mean_of_all_copies_eV": {"rev-vdW-DF2": -1.6, "r²SCAN+rVV10": -1.74, "optB88-vdW": -1.41, "RPBE": -1.33}, "in_rev-vdW-DF2": {"copies_by_their_bonds": {"B to 3 Ir": 3, "B to 4 Ir": 3, "B to 5 Ir": 1, "B to 2 Ir": 1}, "bonds_to_the_slab_Å": {"B–Ir": "1.99 to 2.60"}, "to_the_nearest_other_copy_Å": "1.64 to 4.02", "contacts_of_bonding_length_between_copies": {"B–B": 3}, "mean_bader_charge_e": 0.21, "work_function_eV": 5.67, "largest_move_of_a_slab_atom_Å": 0.22, "the_last_copy_is_bonded": "B to 2 Ir", "the_last_copy's_wavenumbers_cm-1": "292 434 906", "structure_Å": "B 1.05 3.46 1.20; B 0.67 7.23 0.07; B -1.46 9.05 0.62; B 1.46 1.83 1.10; B 4.90 3.79 0.07; B 8.97 0.32 -0.11; B 5.18 8.56 0.99; B 9.69 10.55 0.94"}}, {"copies": 12, "per_nm²": 11.0, "mean_of_all_copies_eV": {"rev-vdW-DF2": -1.51, "r²SCAN+rVV10": -1.63, "optB88-vdW": -1.34, "RPBE": -1.27}, "in_rev-vdW-DF2": {"copies_by_their_bonds": {"B to 3 Ir": 6, "B to 5 Ir": 3, "B to 4 Ir": 3}, "bonds_to_the_slab_Å": {"B–Ir": "1.97 to 2.62"}, "to_the_nearest_other_copy_Å": "1.60 to 2.85", "contacts_of_bonding_length_between_copies": {"B–B": 5}, "mean_bader_charge_e": 0.21, "work_function_eV": 5.56, "largest_move_of_a_slab_atom_Å": 1.18, "the_last_copy_is_bonded": "B to 5 Ir", "the_last_copy's_wavenumbers_cm-1": "252 460 778", "structure_Å": "B 5.36 7.87 1.37; B 3.38 0.32 0.99; B 9.40 4.65 1.51; B 4.79 -0.21 1.52; B -0.36 3.37 0.99; B 6.64 6.83 1.37; B -1.53 8.35 -0.15; B 7.00 1.24 -0.11; B 2.65 5.50 0.02; B 8.49 0.17 -0.15; B 4.86 3.70 0.01; B -0.19 7.10 -0.11"}}, {"copies": 16, "per_nm²": 14.6, "mean_of_all_copies_eV": {"rev-vdW-DF2": -1.39, "r²SCAN+rVV10": -1.46, "optB88-vdW": -1.22, "RPBE": -1.13}, "in_rev-vdW-DF2": {"copies_by_their_bonds": {"B to 2 Ir": 5, "B to 3 Ir": 5, "B to 4 Ir": 4, "B to 5 Ir": 2}, "bonds_to_the_slab_Å": {"B–Ir": "2.01 to 2.60"}, "to_the_nearest_other_copy_Å": "1.61 to 2.75", "contacts_of_bonding_length_between_copies": {"B–B": 11}, "mean_bader_charge_e": 0.16, "work_function_eV": 5.75, "largest_move_of_a_slab_atom_Å": 1.25, "the_last_copy_is_bonded": "B to 2 Ir", "the_last_copy's_wavenumbers_cm-1": "355 410 882", "structure_Å": "B 4.29 0.28 1.52; B 0.55 7.18 0.02; B 8.96 8.86 -0.07; B 3.10 1.43 1.37; B 3.33 9.51 1.57; B 1.59 2.16 1.30; B 2.70 5.46 -0.06; B 9.03 0.25 -0.03; B 4.61 8.51 1.40; B -1.06 4.05 1.42; B 0.21 3.04 1.46; B 8.31 5.27 1.35; B 7.06 2.27 0.58; B 5.03 4.03 0.34; B 5.53 7.14 1.23; B 7.66 3.75 1.12"}}, {"copies": 18, "per_nm²": 16.4, "mean_of_all_copies_eV": {"rev-vdW-DF2": -1.37, "r²SCAN+rVV10": -1.44, "optB88-vdW": -1.19, "RPBE": -1.12}, "in_rev-vdW-DF2": {"copies_by_their_bonds": {"B to 3 Ir": 8, "B to 2 Ir": 5, "B to 5 Ir": 4, "B to 1 Ir": 1}, "bonds_to_the_slab_Å": {"B–Ir": "2.05 to 2.60"}, "to_the_nearest_other_copy_Å": "1.62 to 2.69", "contacts_of_bonding_length_between_copies": {"B–B": 19}, "mean_bader_charge_e": 0.13, "work_function_eV": 5.52, "largest_move_of_a_slab_atom_Å": 1.34, "the_last_copy_is_bonded": "B to 3 Ir", "the_last_copy's_wavenumbers_cm-1": "294 510 599", "structure_Å": "B 4.29 0.10 1.34; B 0.53 7.12 -0.11; B 8.92 8.85 -0.06; B 3.25 1.49 1.36; B 3.17 9.10 1.37; B 1.69 2.12 1.20; B 2.62 5.90 0.78; B 8.96 0.20 -0.06; B 4.81 8.54 1.38; B -0.94 3.99 1.45; B 0.34 3.00 1.48; B 8.45 5.21 1.37; B 7.08 2.18 0.77; B 5.14 3.92 0.37; B 5.45 7.00 1.22; B 7.82 3.65 1.16; B 3.68 7.25 1.26; B 4.40 5.57 0.79"}}, {"copies": 22, "per_nm²": 20.1, "mean_of_all_copies_eV": {"rev-vdW-DF2": -1.34, "r²SCAN+rVV10": -1.4, "optB88-vdW": -1.17, "RPBE": -1.1}, "in_rev-vdW-DF2": {"copies_by_their_bonds": {"B to 3 Ir": 6, "B to 4 Ir": 5, "B to 5 Ir": 4, "B to 2 Ir": 3, "B to 1 Ir": 3, "B to 6 Ir": 1}, "bonds_to_the_slab_Å": {"B–Ir": "2.00 to 2.60"}, "to_the_nearest_other_copy_Å": "1.63 to 2.56", "contacts_of_bonding_length_between_copies": {"B–B": 24}, "copies_under_a_slab_atom": 3, "mean_bader_charge_e": 0.16, "work_function_eV": 5.34, "largest_move_of_a_slab_atom_Å": 1.72, "the_last_copy_is_bonded": "B to 3 Ir", "the_last_copy's_wavenumbers_cm-1": "517 556 691", "structure_Å": "B 6.07 7.71 0.81; B 3.14 6.24 0.29; B 5.32 4.52 0.33; B 5.92 9.33 -0.03; B 7.17 4.22 0.89; B 4.32 10.00 -0.18; B 3.77 2.49 2.24; B 1.29 3.58 1.05; B 1.01 7.64 0.12; B 2.15 2.62 2.17; B 8.74 3.99 1.71; B 7.56 2.84 1.89; B 4.82 1.65 -0.59; B -0.88 5.25 1.30; B 6.71 1.59 -0.34; B -1.08 9.23 0.18; B 0.54 2.08 1.66; B 9.29 2.38 1.78; B 0.37 10.06 0.24; B 0.88 0.59 0.60; B 9.98 0.82 1.75; B 7.58 7.10 1.30"}}, {"copies": 24, "per_nm²": 21.9, "mean_of_all_copies_eV": {"rev-vdW-DF2": -1.26, "r²SCAN+rVV10": -1.31, "optB88-vdW": -1.09, "RPBE": -1.01}, "in_rev-vdW-DF2": {"copies_by_their_bonds": {"B to 2 Ir": 12, "B to 3 Ir": 6, "B to 1 Ir": 2, "B to 4 Ir": 2, "B to 5 Ir": 2}, "bonds_to_the_slab_Å": {"B–Ir": "2.00 to 2.56"}, "to_the_nearest_other_copy_Å": "1.56 to 2.74", "contacts_of_bonding_length_between_copies": {"B–B": 38}, "mean_bader_charge_e": 0.09, "work_function_eV": 5.23, "largest_move_of_a_slab_atom_Å": 1.53, "the_last_copy_is_bonded": "B to 2 Ir", "the_last_copy's_wavenumbers_cm-1": "302 640 787", "structure_Å": "B 3.24 6.92 1.37; B 4.67 7.26 1.90; B 2.78 5.55 0.20; B 6.34 7.00 1.53; B 5.51 8.61 1.45; B 3.81 8.78 1.55; B 4.71 3.64 -0.16; B 1.68 6.65 0.84; B 7.44 5.76 1.44; B 7.33 4.11 0.66; B 0.53 7.82 0.75; B 2.61 9.98 1.41; B 8.92 4.85 1.39; B 7.11 2.25 0.51; B 1.17 3.37 1.81; B 8.74 2.97 0.86; B 2.10 1.96 1.72; B 9.12 0.40 0.26; B -0.78 8.87 0.77; B 3.33 0.75 1.59; B -0.41 10.63 1.19; B -0.44 3.72 1.79; B 0.10 -0.26 0.78; B 0.93 9.49 1.04"}}, {"copies": 26, "per_nm²": 23.8, "mean_of_all_copies_eV": {"rev-vdW-DF2": -1.25, "r²SCAN+rVV10": -1.29, "optB88-vdW": -1.07, "RPBE": -0.98}, "in_rev-vdW-DF2": {"copies_by_their_bonds": {"B to 2 Ir": 14, "B to 1 Ir": 5, "B to 3 Ir": 4, "B to 5 Ir": 2, "B to 4 Ir": 1}, "bonds_to_the_slab_Å": {"B–Ir": "1.99 to 2.55"}, "to_the_nearest_other_copy_Å": "1.62 to 2.35", "contacts_of_bonding_length_between_copies": {"B–B": 42}, "copies_under_a_slab_atom": 1, "mean_bader_charge_e": 0.1, "work_function_eV": 5.05, "largest_move_of_a_slab_atom_Å": 0.68, "the_last_copy_is_bonded": "B to 2 Ir", "the_last_copy's_wavenumbers_cm-1": "426 499 887", "structure_Å": "B 6.92 6.96 1.36; B 9.17 4.89 1.37; B 7.14 4.15 0.47; B 8.37 3.28 1.25; B 5.58 7.96 1.64; B -0.46 3.52 1.58; B 6.98 2.29 0.55; B 4.52 3.49 -0.40; B -0.29 8.52 0.83; B 0.35 7.14 -0.15; B 3.97 5.34 0.95; B -1.64 9.62 0.67; B 8.52 1.56 0.83; B 4.27 8.91 1.67; B 0.88 2.61 1.54; B 2.87 6.87 0.80; B -0.06 10.22 1.20; B 2.34 5.36 1.33; B 1.28 9.18 1.40; B 9.66 0.37 0.75; B 2.65 8.31 1.58; B 0.74 0.97 1.00; B 2.26 1.61 1.65; B 2.93 10.00 1.43; B 3.58 0.58 1.70; B 5.35 6.22 1.15"}}], "denser_layers": "The search stopped at our limit of 24 copies a nm². The last rows may lie past any real saturation.", "unevenness": "In rev-vdW-DF2 these counts lie above patches of a thinner and a denser layer: 8 (0.30 eV a cell), 16 (0.52 eV a cell), 18 (0.33 eV a cell), 24 (0.67 eV a cell). Either the copies gather into islands, or the denser layer rebuilds the face, or the cell or the search missed a lower arrangement.", "lower_structures": ["In rev-vdW-DF2, with 8 in the cell, a start in which one of the slab's atoms left its site ended 0.35 eV a cell lower, so that layer is at best metastable."], "whether_the_methods_agree_on_further_copies": {"margin_eV": 0.05, "on_each_member's_sign": {"agree": 4, "disagree": 0}, "on_each_pair's_order": {"agree": 5, "disagree": 1}}, "doubts": ["Some of these results are doubtful; see the notes after them."], "notes_on_the_results": {"doubts": ["With 12, 16, 18, 22, 24 in the cell, atoms of the slab move by up to 1.7 Å, which the listed structures don't show. So those energies include a lifting of atoms or a rebuilding of the face, which wasn't searched for itself. They can lie several eV a cell above the lowest, so no further copy's energy is listed between such a row and the next."]}, "run_times": ["a search for a fragment's layers with the learned potential PET-MAD (98 atoms): 4,020 s on 16 vCPUs (AMD EPYC).", "anneals by molecular dynamics, and relaxations with a learned potential, and not DFT, 10 runs (73 to 98 atoms): 35 to 119 s each on one shared H100.", "relaxations with a learned potential, and not DFT, 10 runs (73 to 98 atoms): 1 to 2 s each on one shared H100.", "rev-vdW-DF2 relaxation of a slab in our DFT code, 40 runs (72 to 98 atoms): 37 to 309 s each on 16 vCPUs (AMD EPYC, Intel Xeon).", "rev-vdW-DF2 single point on a slab in our DFT code, with a search for lower electronic states, 12 runs (72 to 98 atoms): 23 to 714 s each on 16 vCPUs (AMD EPYC).", "r²SCAN+rVV10 single point on a slab in our DFT code, with a search for lower electronic states, 11 runs (72 to 98 atoms): 120 to 430 s each on 16 vCPUs (AMD EPYC, Intel Xeon).", "optB88-vdW single point on a slab in our DFT code, with a search for lower electronic states, 11 runs (72 to 98 atoms): 48 to 139 s each on 16 vCPUs (AMD EPYC, Intel Xeon).", "RPBE single point on a slab in our DFT code, with a search for lower electronic states, 11 runs (72 to 98 atoms): 37 to 91 s each on 16 vCPUs (AMD EPYC, Intel Xeon).", "rev-vdW-DF2 force constants of an adsorbate by finite differences in our DFT code, 10 runs (73 to 98 atoms): 148 to 194 s each on 16 vCPUs (AMD EPYC, Intel Xeon)."]}